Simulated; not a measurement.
{"material": "amorphous SiO₂/largely crystalline HfO₂ with an oxide layer of 75% Ti and 25% Hg", "family": "dipole layers between amorphous silica and largely crystalline hafnia", "design": {"dopant": "Ti", "codopant": "Hg", "share": 25}, "added_cations_1e14_per_cm2": {"Hg": 1.81, "Ti": 5.44}, "method": "Learned potentials made this structure. NEP89 quenched the two films, and PET-MAD relaxed them, and then, with every mass set to 25 u, melted the middle of the stack at 5000 K, held it at 3200 K for 4.5 ps, cooled it to 1400 K in 9 ps and then to 100 K, and relaxed it. r²SCAN at 500 eV (PAW, Γ point, dipole correction) then relaxed it for up to 12 steps, towards 0.12 eV/Å. Atoms tagged 0 stayed where the potentials put them, and those tagged 2 moved as one body. The undoped stacks' and crystalline oxides' values were calculated beforehand in the DFT code, with the same PAW files. A threshold shift is the vacuum step of a blank, which is the same stack with a layer of HfO₂, less this stack's.", "check_against_measurements": "This method missed its check: for six elements, differences between mean shifts were 0.32 V off, where 0.25 was allowed and predicting no change gives 0.44. That supports a large change's direction, and not its size. The other quantities are unchecked. No measured shift was compared for Hg. Measured with Ti alone, in other stacks: about +0.25 V for 1 nm of its oxide (Maeng et al., Applied Physics Letters 96, 082905, 2010).", "limits": "There is no silicon channel, gate metal or fixed charge, and the layer was put at the interface by hand. The potentials have no explicit long-range electrostatics. PET-MAD's energies favour large dipoles more than r²SCAN's do, so it probably exaggerates differences between layers. The slab's free faces can set its gap. The melt's height is fixed by an assumed volume for each oxide, which the added thickness mostly repeats.", "note": "This is one small glass. Its step scatters from glass to glass by 0.6 to 1.2 V, depending on the layer, so only the mean of many is a prediction. A state's shares are as the DFT code divides it among the atoms, and another division would give other shares.", "zero_of_the_shifts": "The blank only adds HfO₂ to HfO₂, which should shift nothing, yet its vacuum step lies 0.26 ± 0.05 V from that of the stack with no layer, for an unknown cause. So the zero of these shifts is unsure by about that much, and those from the blank were mostly more negative than the measured ones.", "threshold_shift_of_all_cells_V": {"mean": -0.39, "standard_error": 0.068, "cells": 112, "mean_from_the_stack_with_no_layer": -0.12}, "r2SCAN": {"vacuum_step_hafnia_less_silica_eV": -1.449, "slab_gap_eV": 1.736, "highest_filled_state_shares": {"O": 0.87, "Si": 0.03, "Hf": 0.0, "Ti": 0.0, "Hg": 0.09}, "lowest_empty_state_shares": {"O": 0.94, "Si": 0.0, "Hf": 0.03, "Ti": 0.03, "Hg": 0.0}, "threshold_shift_V": 0.902, "largest_force_left_eV_per_angstrom": 1.401, "dopants": {"Hg": {"effective_coordination_number": 2.18, "oxygen_bond_angstrom": 2.302, "share_of_its_oxygens_on_Si": 0.8, "share_of_its_oxygens_on_Hf": 0.4}, "Ti": {"effective_coordination_number": 4.61, "oxygen_bond_angstrom": 1.873, "share_of_its_oxygens_on_Si": 0.25, "share_of_its_oxygens_on_Hf": 0.62}}, "Si_O_Si_bridges": 41, "oxygens_on_one_Si": 14, "O_O_bonds": 1}, "structure_from_the_learned_potentials": {"cell_angstrom": [10.5, 10.5, 29.0], "elements": "O O Si Si O O O O O Si O O O Si Si Si O O Si O Si O O Si O Si O Si O O O O O O O Si Si O Si O Si Si Si O O O Si Si O Si O O O O Si O O Si O O O O O O Si O O O O O Si O Hf O O O O Hf Hf Hf O O O O O Hf O Hf O Hf O O O O Hf Hf O O Hf O O O Hf Hf Hf O O O O Hf O O Hf O O Hf Hf O O O O O O O O Hf O Hf O O O O Hf O O O Hf Hf O Hf O O Hf O O O Ti O O Ti Ti Ti Ti O O O O Hg O O O Hg O O Ti O", "tags": "0101110001010011111010110011101101100000001000010100000110111011010100112212122211112121211122221212111212221122211211221221111211121221222112121111111111111111111111", "positions_angstrom": [[4.548, 9.423, 6.305], [9.885, 3.572, 9.31], [1.286, 8.733, 8.914], [0.438, 2.436, 9.854], [4.551, 3.073, 10.582], [3.311, 0.768, 10.444], [8.358, 1.677, 8.475], [8.595, 7.397, 7.769], [8.01, 4.345, 7.58], [4.966, 6.718, 10.207], [7.079, 8.586, 5.815], [10.112, 1.537, 10.93], [4.397, 6.359, 8.692], [4.321, 5.8, 7.195], [3.669, 8.081, 12.881], [2.43, 10.296, 11.37], [8.692, 8.854, 9.829], [7.193, 8.226, 12.073], [1.42, 3.973, 14.868], [0.946, 1.65, 8.457], [9.384, 7.483, 9.167], [2.76, 8.645, 8.227], [5.892, 1.156, 9.682], [4.812, 4.192, 11.677], [8.089, 6.135, 5.589], [7.242, 4.876, 6.236], [4.594, 8.192, 14.219], [4.366, 1.744, 9.759], [6.161, 7.74, 9.796], [6.336, 0.711, 5.333], [4.075, 7.319, 11.441], [0.827, 5.487, 11.57], [6.229, 2.314, 7.373], [3.967, 2.346, 17.857], [1.354, 3.522, 13.298], [0.662, 1.818, 6.846], [0.393, 9.435, 6.239], [3.767, 2.085, 8.307], [6.037, 2.273, 5.775], [2.039, 2.406, 6.271], [8.977, 3.139, 8.044], [6.831, 1.205, 8.373], [10.307, 0.769, 12.374], [0.237, 0.528, 5.94], [6.647, 10.227, 7.752], [4.456, 2.57, 5.634], [3.451, 2.866, 6.89], [7.565, 7.895, 10.568], [1.895, 8.942, 5.798], [1.774, 4.241, 11.895], [9.952, 2.892, 6.761], [6.951, 3.549, 5.264], [3.434, 4.455, 7.172], [9.718, 8.455, 5.646], [8.378, 7.651, 6.181], [5.598, 5.384, 10.898], [1.654, 3.157, 10.646], [3.227, 8.516, 6.653], [9.372, 4.922, 17.921], [0.883, 5.512, 14.952], [1.399, 0.479, 12.393], [3.613, 6.975, 6.325], [5.724, 3.626, 12.881], [2.948, 3.942, 15.401], [6.135, 9.835, 6.255], [8.55, 6.55, 10.261], [0.512, 7.299, 9.091], [0.498, 3.039, 15.771], [0.296, 9.447, 7.852], [5.799, 5.492, 6.629], [6.548, 6.162, 16.791], [1.508, 9.402, 10.351], [1.498, 0.166, 22.207], [5.332, 8.92, 21.728], [8.678, 0.116, 16.225], [0.129, 0.17, 23.68], [1.261, 7.239, 20.076], [9.334, 1.916, 23.307], [1.497, 7.166, 22.206], [9.334, 8.914, 23.31], [3.676, 8.721, 18.292], [3.751, 6.827, 19.748], [4.002, 0.274, 19.628], [6.072, 9.657, 17.68], [5.378, 7.169, 23.686], [4.382, 8.736, 16.228], [8.189, 0.166, 23.735], [5.206, 5.448, 19.599], [2.609, 1.916, 21.923], [10.404, 5.412, 19.531], [1.666, 5.441, 18.308], [3.893, 3.618, 20.057], [0.13, 7.169, 23.68], [8.189, 3.667, 23.734], [4.082, 8.915, 23.311], [6.746, 7.166, 22.212], [9.334, 7.063, 19.813], [0.082, 5.422, 21.723], [4.576, 3.591, 16.33], [7.857, 1.916, 21.924], [9.39, 9.925, 12.423], [3.236, 10.334, 16.401], [8.016, 3.656, 18.567], [1.497, 3.666, 22.206], [5.314, 8.949, 19.486], [8.189, 7.165, 23.737], [5.378, 0.168, 23.684], [7.858, 5.417, 21.923], [6.644, 2.048, 18.101], [5.182, 1.942, 19.557], [7.86, 8.916, 21.924], [5.378, 3.668, 23.686], [4.081, 5.416, 23.312], [9.188, 2.066, 17.835], [1.269, 3.659, 20.085], [4.082, 1.915, 23.313], [7.798, 0.263, 18.145], [6.304, 7.222, 20.064], [0.083, 8.92, 21.723], [5.331, 5.421, 21.729], [1.219, 0.182, 20.097], [0.129, 3.668, 23.678], [2.937, 3.667, 23.734], [2.693, 7.44, 16.321], [4.097, 4.834, 17.899], [0.01, 1.876, 19.595], [1.561, 1.971, 18.26], [6.747, 0.165, 22.212], [6.528, 0.149, 20.034], [9.212, 0.216, 19.639], [6.765, 0.698, 13.119], [2.937, 0.166, 23.735], [2.516, 0.07, 18.255], [0.082, 1.921, 21.721], [2.611, 8.916, 21.92], [7.657, 8.907, 14.694], [9.334, 5.416, 23.308], [6.746, 3.667, 22.212], [5.331, 1.922, 21.728], [9.404, 1.9, 15.612], [6.015, 5.043, 15.679], [2.936, 7.166, 23.733], [10.205, 8.825, 19.586], [2.609, 5.416, 21.922], [5.408, 7.21, 17.138], [7.799, 2.854, 15.007], [2.651, 3.671, 18.714], [6.719, 5.247, 18.134], [6.481, 3.688, 20.097], [7.73, 9.641, 13.118], [6.402, 2.254, 13.968], [2.402, 7.21, 18.587], [8.784, 8.532, 16.156], [10.409, 8.178, 15.466], [7.907, 6.842, 16.254], [9.869, 1.517, 13.721], [8.782, 8.859, 17.979], [9.53, 5.542, 12.535], [1.199, 8.902, 18.2], [3.498, 9.579, 12.305], [9.258, 3.564, 20.084], [7.549, 5.423, 14.083], [2.222, 7.548, 13.438], [5.195, 2.031, 15.195], [1.425, 7.225, 15.052], [3.33, 4.677, 12.106]]}, "structure_after_r2SCAN": {"cell_angstrom": [10.5, 10.5, 29.0], "elements": "O O Si Si O O O O O Si O O O Si Si Si O O Si O Si O O Si O Si O Si O O O O O O O Si Si O Si O Si Si Si O O O Si Si O Si O O O O Si O O Si O O O O O O Si O O O O O Si O Hf O O O O Hf Hf Hf O O O O O Hf O Hf O Hf O O O O Hf Hf O O Hf O O O Hf Hf Hf O O O O Hf O O Hf O O Hf Hf O O O O O O O O Hf O Hf O O O O Hf O O O Hf Hf O Hf O O Hf O O O Ti O O Ti Ti Ti Ti O O O O Hg O O O Hg O O Ti O", "tags": "0101110001010011111010110011101101100000001000010100000110111011010100112212122211112121211122221212111212221122211211221221111211121221222112121111111111111111111111", "positions_angstrom": [[4.548, 9.423, 6.305], [9.866, 3.554, 9.334], [1.286, 8.733, 8.914], [0.473, 2.45, 9.825], [4.735, 3.304, 10.273], [3.343, 1.045, 10.562], [8.358, 1.677, 8.475], [8.595, 7.397, 7.769], [8.01, 4.345, 7.58], [4.979, 6.775, 10.164], [7.079, 8.586, 5.815], [10.254, 1.465, 10.901], [4.397, 6.359, 8.692], [4.321, 5.8, 7.195], [3.714, 8.177, 12.728], [2.554, 10.374, 11.312], [8.701, 8.829, 9.854], [7.284, 8.127, 12.098], [1.554, 3.973, 14.729], [0.946, 1.65, 8.457], [9.388, 7.478, 9.154], [2.76, 8.645, 8.227], [5.908, 1.169, 9.701], [4.951, 4.244, 11.528], [8.089, 6.135, 5.589], [7.242, 4.876, 6.236], [4.644, 8.226, 14.059], [4.429, 1.856, 9.732], [6.16, 7.823, 9.805], [6.336, 0.711, 5.333], [3.993, 7.316, 11.341], [1.032, 5.577, 11.543], [6.229, 2.314, 7.373], [3.871, 2.198, 17.679], [1.473, 3.495, 13.182], [0.662, 1.818, 6.846], [0.393, 9.435, 6.239], [3.767, 2.085, 8.307], [6.037, 2.273, 5.775], [2.039, 2.406, 6.271], [8.977, 3.139, 8.044], [6.831, 1.205, 8.373], [10.457, 0.673, 12.312], [0.237, 0.528, 5.94], [6.647, 10.227, 7.752], [4.456, 2.57, 5.634], [3.451, 2.866, 6.89], [7.577, 7.845, 10.56], [1.895, 8.942, 5.798], [1.899, 4.262, 11.801], [9.952, 2.892, 6.761], [6.951, 3.549, 5.264], [3.434, 4.455, 7.172], [9.718, 8.455, 5.646], [8.378, 7.651, 6.181], [5.713, 5.538, 10.93], [1.688, 3.226, 10.545], [3.227, 8.516, 6.653], [9.298, 5.064, 17.739], [1.195, 5.568, 14.751], [1.543, 0.409, 12.436], [3.613, 6.975, 6.325], [5.858, 3.544, 12.67], [3.036, 3.746, 15.346], [6.135, 9.835, 6.255], [8.543, 6.51, 10.21], [0.512, 7.299, 9.091], [0.471, 3.217, 15.62], [0.296, 9.447, 7.852], [5.799, 5.492, 6.629], [6.473, 6.165, 16.563], [1.614, 9.48, 10.305], [1.46, 0.232, 21.973], [5.295, 8.986, 21.493], [8.815, 0.165, 16.118], [0.092, 0.235, 23.445], [1.127, 7.152, 19.791], [9.297, 1.981, 23.073], [1.46, 7.232, 21.971], [9.297, 8.98, 23.075], [3.708, 8.801, 18.063], [3.442, 6.838, 19.469], [4.0, 0.336, 19.449], [6.051, 9.755, 17.364], [5.34, 7.234, 23.452], [4.524, 8.87, 15.998], [8.152, 0.231, 23.501], [5.097, 5.484, 19.372], [2.572, 1.982, 21.689], [10.543, 5.25, 19.228], [1.69, 5.41, 17.962], [3.836, 3.648, 19.814], [0.093, 7.234, 23.446], [8.152, 3.732, 23.5], [4.044, 8.98, 23.076], [6.709, 7.232, 21.978], [9.96, 7.232, 19.51], [0.045, 5.487, 21.488], [4.738, 3.361, 16.159], [7.82, 1.982, 21.689], [9.559, 9.819, 12.408], [3.232, 10.369, 16.157], [7.947, 3.787, 18.349], [1.46, 3.732, 21.972], [5.321, 9.115, 19.266], [8.151, 7.231, 23.502], [5.34, 0.233, 23.45], [7.821, 5.483, 21.688], [6.49, 2.236, 17.744], [5.158, 2.04, 19.357], [7.823, 8.981, 21.689], [5.341, 3.733, 23.452], [4.044, 5.481, 23.078], [9.079, 2.2, 17.625], [1.293, 3.684, 19.814], [4.045, 1.98, 23.078], [7.762, 0.417, 17.869], [6.145, 7.306, 19.788], [0.046, 8.986, 21.489], [5.294, 5.486, 21.494], [1.165, 0.244, 19.8], [0.092, 3.733, 23.444], [2.9, 3.732, 23.5], [2.671, 7.536, 16.151], [4.189, 4.691, 17.664], [-0.039, 1.994, 19.355], [1.459, 2.041, 17.967], [6.709, 0.231, 21.978], [6.526, 0.277, 19.748], [9.143, 0.419, 19.416], [6.906, 0.633, 12.791], [2.9, 0.231, 23.5], [2.61, 0.28, 17.975], [0.045, 1.986, 21.487], [2.573, 8.982, 21.685], [7.591, 9.042, 14.662], [9.296, 5.481, 23.074], [6.708, 3.732, 21.978], [5.294, 1.987, 21.494], [9.477, 1.963, 15.411], [6.073, 4.912, 15.544], [2.899, 7.231, 23.499], [10.272, 9.246, 19.324], [2.572, 5.482, 21.687], [5.278, 7.183, 16.837], [7.814, 2.788, 14.791], [2.652, 3.698, 18.378], [6.685, 5.392, 17.99], [6.436, 3.766, 19.862], [7.852, 9.596, 13.016], [6.487, 2.138, 13.693], [2.368, 7.377, 18.034], [8.734, 8.543, 16.05], [10.335, 8.133, 15.336], [7.83, 6.887, 16.09], [9.984, 1.482, 13.607], [8.716, 8.959, 17.914], [9.651, 5.512, 12.364], [1.218, 8.959, 17.948], [3.748, 9.667, 12.101], [9.248, 3.642, 19.841], [7.649, 5.298, 13.903], [2.203, 7.851, 13.284], [5.24, 1.845, 14.899], [1.423, 7.325, 14.824], [3.472, 4.622, 12.044]]}, "run_times": ["melt and quench of 2 cells with the learned potential PET-MAD, 64 runs (166 atoms): 3,304 to 5,383 s each on 4 vCPUs (AMD EPYC, Intel Xeon).", "r²SCAN relaxation, 123 runs (166 atoms): 114 to 1,283 s each on 16 vCPUs (AMD EPYC, Intel Xeon).", "HSE06 single point, 4 runs (166 atoms): 434 to 530 s each on 16 vCPUs (AMD EPYC)."]}